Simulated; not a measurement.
{"formula": "Cs2TcBrCl5", "space_group": "I4mm", "property": "effective masses", "method": {"name": "r²SCAN+rVV10 without spin–orbit coupling or phonons, as the bare bands' conductivity masses, averaged over each edge's carriers at 300 K", "program": "The DFT code and BoltzTraP2 26.3.1"}, "notes": ["A carrier's mass is the harmonic mean over directions.", "The distance to the next band is the least at one k-point, among the states within 0.1 eV of the edge.", "Spin–orbit coupling splits a degenerate valence top, and can make the holes' density-of-states mass lighter.", "The moments are held in their order, which a real crystal may have lost at 300 K. Another order, even of nearly the same energy, can halve or double a heavy mass.", "Values are capped at 50 mₑ. A heavier mass is only rough, and the interpolation's noise can make it far too light.", "The remaining notes are on the crystal's structure and ground state.", "Without a U, the gap in r²SCAN+rVV10 of a compound with moments on an open d shell can be several times too narrow.", "r²SCAN+rVV10 can choose the wrong magnetic order, or give one to a crystal that really has none."], "caution": "Some of these results are doubtful; see the notes after them.", "values": {"electron_mass_mₑ": 4.8, "electron_masses_by_direction_mₑ": {"in the ab plane": 3.2, "along c": "over 50"}, "electron_density_of_states_mass_mₑ": 4.9, "effective_density_of_conduction_states_at_300_K_per_cm3": 2.7e+20, "distance_to_the_next_conduction_band_of_its_spin_eV": 0.02, "hole_mass_mₑ": 5.9, "hole_masses_by_direction_mₑ": {"in the ab plane": 4.5, "along c": 16}, "hole_density_of_states_mass_mₑ": 8.9, "effective_density_of_valence_states_at_300_K_per_cm3": 6.7e+20, "distance_to_the_next_valence_band_of_its_spin_eV": 0.0}, "structure": {"cell": {"a": 7.302, "c": 10.1}, "sites": [["Cs", "4b", 0, 0.5, 0], ["Tc", "2a", 0, 0, 0.2505], ["Br", "2a", 0, 0, 0.0011], ["Cl", "2a", 0, 0, 0.4852], ["Cl", "8c", 0.2294, 0.2294, 0.2498]], "relaxed_in": "r²SCAN+rVV10", "starting_structure": "a calculated one from the Alexandria database"}, "ground_state": {"method": "r²SCAN+rVV10", "program": "dft", "energy_above_hull_meV_per_atom": 2, "magnetic_order": "antiferromagnetic"}, "notes_on_the_results": {"notes": ["Electrons: 3.21 mₑ in the ab plane and 160 along c, with a harmonic mean of 4.78. Their density-of-states mass, with all bands and valleys, is 4.93 mₑ. At the edge's own wavevector, the next band of its spin lies 0.17 eV higher. Among the states within 0.1 eV of the edge, that vertical distance falls to about 0.02 eV.", "Two bands of one spin meet at the valence top, to within 5 meV.", "The magnetic cell is twice as large as the crystal's primitive cell. That folds the bands, so the next band can be the same one, brought from another wavevector."], "on_the_method": {"known_error": "We have no test on magnets or on bands as narrow as its electrons' and holes', whose masses depend strongly on the functional, and whose real carriers often hop as small polarons."}}, "run_times": {"this_property": ["r²SCAN+rVV10 single point with band energies, 5 runs (18 atoms, 72 k-points, spin-polarised): from 19 s (bands at 18 k-points) to 2.2 min (bands at 320 k-points) on 16 vCPUs (AMD EPYC), summing to 6.3 min.", "BoltzTraP2, band interpolation and Boltzmann transport (18 atoms, 16 bands, 233 irreducible k-points): 5 s on 4 vCPUs (AMD EPYC).", "Together these used 1.7 vCPU-hours."]}}